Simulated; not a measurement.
{"material": "amorphous Si₆₇Ca₃₃ oxynitride with 59% N", "family": "silicate glasses and oxynitrides", "design": {"base": "Si", "second": "Ca", "second_percent": 33, "third": null, "third_percent": 0, "fourth": null, "fourth_percent": 0, "nitrogen": 59}, "nominal_atomic_percent": {"Ca": 14.41, "N": 33.23, "O": 23.09, "Si": 29.26}, "method": "One cell of this glass, which learned potentials quenched from the melt and DFT then relaxed. One cell's values scatter about the glass's. Springs kept the hot anions from pairing. So fast a quench leaves more disorder than a real glass has, and the composition may really crystallise or unmix. VASP then calculated the cells in r²SCAN+rVV10 at one k-point, without spin. A cell counts as relaxed if no force is over 0.15 eV/Å. A learned potential proposes how the ions follow a strain or a field, and directions in which it slides are pinned. That can leave one cell's modulus a fifth too high. The moduli are Voigt's averages, an upper bound. Neighbours are counted within 1.32 times the cation's usual distance to its three nearest anions, and their means are over the cations. The mean bond length averages each kind of bond's median. The formation energy is from the elements' crystals and molecules, whose runs had their own cutoff and k-meshes, with no correction. The electrons' responses are plain r²SCAN's. The spectrum is of independent electrons on a finer mesh, with the empty bands raised by HSE06's shift. Tauc's line is fitted where α is 30,000 to 200,000 per cm, and no gap is given where it ends well below the cells' lowest transitions. The index is at 633 nm, from ε∞ in a finite field, with that spectrum's dispersion.", "check_against_measurements": {"summary": "Against measurements on dense films and bulk glasses of oxides and oxynitrides, this method's mean error, and its root-mean-square error in a change, were: density 1% low and 5% (45 cases); Young's modulus 18% low and 21% (29 cases); index 1% high and 3% (34 cases); dielectric constant κ 3% low and 37% (76 cases); Tauc gap 13% low and 23% (31 cases, and 1 with no value). Over amorphous materials of all sorts, they were 1% high and 2% for 50 bond lengths, and 1% high and 13% for 53 coordination numbers. No formation energy or thermal conductivity was compared.", "properties": {"density": {"bar": "met", "least_change_taken_as_resolved": "12%"}, "Young's modulus": {"bar": "missed, with an error in a change of 21% (23% among films), against a bar of 11% and 64% for predicting no change", "least_change_taken_as_resolved": "26%"}, "refractive index": {"bar": "missed, with an error in a change of 4.1% among films, against a bar of 3.5% and 19% for predicting no change", "least_change_taken_as_resolved": "7%"}, "dielectric constant κ": {"bar": "missed, with an error in a change of 37% (45% among films), against a bar of 15% and 90% for predicting no change", "least_change_taken_as_resolved": "45%"}, "Tauc gap": {"bar": "missed, with an error in a change of 23%, against a bar of 9% and 39% for predicting no change", "least_change_taken_as_resolved": "26%"}, "mean bond length": {"bar": "missed, with an error in a change of 2.7% among films, against a bar of 2% and 22% for predicting no change", "least_change_taken_as_resolved": "4%"}, "mean coordination number": {"bar": "missed, with an error in a change of 13% (15% among films), against a bar of 10% and 69% for predicting no change", "least_change_taken_as_resolved": "17%"}}}, "atoms_in_the_cell": {"Ca": 14, "N": 34, "O": 23, "Si": 30}, "density_g_per_cm3": 2.845, "youngs_modulus_gpa": 133.194, "mean_coordination": 4.636, "mean_bond_length_angstrom": 2.018, "formation_energy_ev_per_atom": -1.962, "static_dielectric_constant": 10.076, "refractive_index": 1.861, "tauc_gap_ev": 4.562, "bulk_modulus_gpa": 95.238, "shear_modulus_gpa": 52.567, "electronic_dielectric_constant": 3.369, "hse06_gap_between_levels_at_gamma_ev": 3.854, "failures": [], "structure_from_the_learned_potential": {"cubic_cell_side_angstrom": 10.953, "positions_angstrom": {"Ca": [[5.696, 5.574, 10.298], [10.903, 7.888, 9.084], [10.585, 9.038, 1.271], [2.136, 3.549, 10.457], [3.555, 1.985, 3.133], [4.2, 8.861, 8.962], [9.322, 3.711, 3.418], [6.719, 2.27, 1.883], [10.231, 2.848, 7.204], [1.47, 4.156, 4.106], [5.583, 8.956, 4.853], [4.872, 4.491, 4.521], [3.273, 8.988, 2.232], [7.631, 10.109, 6.965]], "N": [[3.815, 10.364, 10.705], [1.458, 1.914, 7.287], [5.055, 6.735, 8.417], [0.133, 2.453, 10.872], [6.107, 0.259, 5.4], [1.025, 6.558, 5.296], [1.753, 8.496, 0.238], [7.49, 4.734, 4.764], [2.536, 6.842, 3.354], [5.687, 8.728, 2.384], [4.38, 1.968, 7.28], [8.28, 1.592, 4.072], [2.392, 6.999, 9.041], [4.966, 0.425, 2.049], [1.261, 10.895, 9.511], [3.666, 6.253, 6.304], [7.713, 7.352, 3.545], [1.302, 5.576, 0.267], [9.248, 6.941, 5.451], [10.138, 0.128, 2.656], [9.423, 4.689, 0.894], [10.424, 6.04, 7.776], [3.143, 8.762, 5.188], [9.716, 0.078, 10.801], [7.713, 0.808, 8.736], [5.688, 4.547, 6.802], [3.803, 6.521, 0.689], [1.331, 0.111, 1.115], [3.32, 0.523, 5.602], [7.755, 10.766, 2.031], [9.897, 7.114, 0.411], [7.022, 6.427, 0.977], [10.68, 8.181, 3.357], [8.62, 9.685, 4.747]], "O": [[5.74, 2.552, 3.935], [5.186, 6.273, 3.026], [3.619, 2.187, 0.558], [1.234, 10.182, 6.707], [1.159, 2.085, 3.154], [0.13, 5.589, 2.74], [10.239, 0.673, 8.06], [10.487, 4.396, 5.458], [3.452, 4.38, 2.693], [8.985, 2.236, 1.475], [9.105, 9.387, 8.661], [5.922, 3.186, 9.093], [1.628, 10.509, 3.813], [8.164, 5.894, 9.623], [9.874, 3.909, 9.3], [8.309, 4.451, 7.43], [3.019, 3.211, 5.293], [5.968, 1.235, 10.765], [7.22, 2.467, 6.279], [3.617, 4.407, 8.501], [6.464, 7.021, 5.927], [7.913, 2.924, 10.486], [5.108, 10.059, 7.393]], "Si": [[9.11, 10.92, 9.146], [6.927, 1.952, 9.628], [2.165, 10.101, 10.806], [4.459, 0.819, 0.421], [8.742, 0.022, 3.704], [6.477, 7.188, 2.354], [0.928, 0.414, 7.856], [2.862, 2.017, 6.377], [9.22, 8.185, 4.205], [4.826, 0.433, 6.499], [9.223, 5.207, 8.564], [10.801, 5.764, 1.016], [0.381, 0.841, 10.767], [9.115, 0.622, 1.351], [5.364, 6.25, 6.86], [6.169, 10.247, 2.061], [4.876, 3.451, 7.88], [2.26, 10.173, 5.356], [10.531, 5.965, 6.096], [6.799, 1.685, 4.868], [0.837, 0.562, 2.745], [7.253, 4.068, 6.285], [0.753, 6.907, 3.586], [9.55, 3.244, 10.891], [3.425, 6.102, 8.131], [7.741, 6.369, 4.915], [2.322, 6.879, 10.791], [2.663, 7.152, 5.193], [8.518, 6.138, 0.31], [3.666, 5.947, 2.274]]}}, "structure_relaxed_by_dft": {"cubic_cell_side_angstrom": 10.948, "positions_angstrom": {"Ca": [[5.695, 5.495, 10.303], [10.93, 7.886, 9.091], [10.598, 9.054, 1.269], [2.135, 3.564, 10.457], [3.539, 1.991, 3.143], [4.398, 8.826, 9.094], [9.337, 3.708, 3.416], [6.713, 2.276, 1.89], [10.201, 2.829, 7.193], [1.473, 4.15, 4.115], [5.557, 8.938, 4.865], [4.884, 4.482, 4.509], [3.256, 9.023, 2.271], [7.655, 10.061, 6.947]], "N": [[3.817, 10.368, 10.725], [1.438, 1.912, 7.272], [5.086, 6.695, 8.418], [0.128, 2.469, 10.854], [6.107, 0.234, 5.414], [1.03, 6.552, 5.282], [1.758, 8.491, 0.258], [7.484, 4.71, 4.74], [2.538, 6.836, 3.34], [5.672, 8.738, 2.384], [4.37, 1.957, 7.287], [8.295, 1.585, 4.114], [2.417, 7.038, 9.04], [4.941, 0.437, 2.066], [1.259, 10.895, 9.505], [3.68, 6.268, 6.3], [7.716, 7.334, 3.523], [1.287, 5.592, 0.244], [9.251, 6.92, 5.429], [10.126, 0.121, 2.648], [9.404, 4.712, 0.878], [10.426, 6.052, 7.777], [3.14, 8.763, 5.136], [9.705, 0.09, 10.796], [7.684, 0.777, 8.745], [5.681, 4.528, 6.782], [3.809, 6.504, 0.672], [1.322, 0.115, 1.107], [3.315, 0.517, 5.6], [7.732, 10.796, 2.036], [9.889, 7.141, 0.395], [6.997, 6.473, 0.935], [10.679, 8.177, 3.34], [8.616, 9.666, 4.733]], "O": [[5.743, 2.529, 3.945], [5.194, 6.272, 3.019], [3.607, 2.205, 0.575], [1.209, 10.177, 6.676], [1.138, 2.091, 3.167], [0.125, 5.582, 2.728], [10.225, 0.659, 8.054], [10.493, 4.391, 5.467], [3.457, 4.381, 2.703], [8.999, 2.257, 1.489], [9.103, 9.367, 8.664], [5.916, 3.184, 9.094], [1.628, 10.517, 3.797], [8.151, 5.905, 9.602], [9.831, 3.894, 9.282], [8.309, 4.477, 7.398], [3.029, 3.21, 5.291], [5.956, 1.245, 10.784], [7.216, 2.458, 6.3], [3.612, 4.409, 8.495], [6.469, 7.002, 5.905], [7.891, 2.917, 10.507], [5.076, 10.018, 7.4]], "Si": [[9.096, 10.907, 9.148], [6.917, 1.943, 9.634], [2.166, 10.096, 10.796], [4.447, 0.834, 0.442], [8.742, 0.02, 3.711], [6.472, 7.201, 2.341], [0.924, 0.407, 7.846], [2.856, 2.01, 6.378], [9.219, 8.169, 4.188], [4.817, 0.415, 6.509], [9.215, 5.215, 8.55], [10.786, 5.782, 1.004], [0.375, 0.856, 10.752], [9.099, 0.636, 1.351], [5.375, 6.234, 6.853], [6.152, 10.262, 2.076], [4.87, 3.444, 7.872], [2.256, 10.166, 5.342], [10.536, 5.964, 6.096], [6.804, 1.664, 4.891], [0.823, 0.567, 2.736], [7.249, 4.059, 6.271], [0.754, 6.901, 3.572], [9.536, 3.257, 10.888], [3.435, 6.121, 8.131], [7.745, 6.346, 4.891], [2.326, 6.882, 10.785], [2.668, 7.149, 5.179], [8.508, 6.169, 0.291], [3.665, 5.951, 2.266]]}}, "run_times": ["melt and quench on the learned potential PET-MAD-S 1.6 (with VASP's single points, to correct its pressure), 6 runs (96 to 103 atoms): 2,657 to 6,745 s each on 4 vCPUs (AMD EPYC, Intel Xeon).", "r²SCAN+rVV10 relaxation in VASP, 6 runs (96 to 103 atoms): 346 to 2,008 s each on 16 vCPUs (AMD EPYC, Intel Xeon).", "r²SCAN response to a field in VASP, 4 runs (101 to 103 atoms): 794 to 1,054 s each on 16 vCPUs (Intel Xeon).", "r²SCAN+rVV10 force constants in VASP, 4 runs (101 to 103 atoms): 398 to 1,311 s each on 16 vCPUs (AMD EPYC, Intel Xeon).", "r²SCAN+rVV10 elastic constants in VASP, 6 runs (96 to 103 atoms): 617 to 1,180 s each on 16 vCPUs (AMD EPYC, Intel Xeon).", "HSE06 levels in VASP, 4 runs (101 to 103 atoms): 101 to 228 s each on 16 vCPUs (AMD EPYC, Intel Xeon).", "r²SCAN optical spectrum in VASP, 4 runs (101 to 103 atoms): 395 to 760 s each on 16 vCPUs (AMD EPYC, Intel Xeon)."]}